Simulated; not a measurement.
{"formula": "MnSbS2Br", "space_group": "C2/m", "property": "orbital make-up of the electronic states", "method": {"name": "r²SCAN+rVV10, with Löwdin's projections of the states", "program": "our DFT code", "known_error": "In our tests on 61 crystals, our DFT code and VASP agreed within 0.05 eV on a centre and 1 point on a share nine times in ten, but another choice of orbitals often changes a share by 10 to 60% of itself, and typically moves a centre by 0.1 eV, or by 0.3 for an early metal's d and 0.7 for a metal's p."}, "notes": ["Our DFT code projects the states on free atoms' orbitals, made orthogonal by Löwdin's method, and our own script averages over energy, so counts and shares are approximate.", "A shell's centre is the mean energy of the middle 80% of its filled states, over all its element's atoms, and its marks are the means around their 10% and 90% points. Its count includes its share of the bonds, so a formally empty shell has one too.", "The shares of the highest filled and the lowest empty state are means over any states that are degenerate with them. Those within 0.3 eV can differ, since a flatter band nearby can outweigh that state.", "The rest of the states lies in shells that aren't named, such as most elements' outer s, or in no orbital, as between the atoms. Most metals' empty p shells aren't projected on, so their neighbours' counts and shares take in part of that weight.", "These states are calculated without spin–orbit coupling, which would split Br 4p and Sb 5p.", "The remaining notes are on the crystal's structure and ground state.", "Without a U, the gap in r²SCAN+rVV10 of a compound with moments on an open d shell can be several times too narrow.", "r²SCAN+rVV10 can choose the wrong magnetic order, or give one to a crystal that really has none."], "structure": {"cell": {"a": 12.559, "b": 3.84, "c": 9.47, "beta": 91.63}, "sites": [["Mn", "2a", 0, 0, 0], ["Mn", "2c", 0, 0, 0.5], ["Sb", "4i", 0.2908, 0, 0.1921], ["S", "4i", 0.0728, 0, 0.7571], ["S", "4i", 0.361, 0, 0.9489], ["Br", "4i", 0.3655, 0, 0.5672]], "relaxed_in": "r²SCAN+rVV10", "starting_structure": "a measured one from the Crystallography Open Database"}, "values": {"filled_shells": {"Mn 3d": {"electrons_per_atom": 5.3, "centre_eV": -2.76, "lower_mark_eV": -4.2, "upper_mark_eV": -0.8}, "Sb 5s": {"electrons_per_atom": 1.9, "centre_eV": -8.47, "lower_mark_eV": -13.7, "upper_mark_eV": -1.8}, "Sb 5p": {"electrons_per_atom": 2.3, "centre_eV": null, "lower_mark_eV": null, "upper_mark_eV": -1.7}, "S 3p": {"electrons_per_atom": 4.7, "centre_eV": -3.32, "lower_mark_eV": -6.1, "upper_mark_eV": -1.0}, "Br 4p": {"electrons_per_atom": 5.6, "centre_eV": -2.84, "lower_mark_eV": -4.6, "upper_mark_eV": -1.2}}, "shares_within_0.3_eV_of_the_valence_band_top_percent": {"S 3p": 53, "Mn 3d": 31, "Br 4p": 7, "Sb 5s": 3, "Sb 5p": 2, "the rest": 3}, "shares_within_0.3_eV_of_the_conduction_band_bottom_percent": {"Sb 5p": 60, "S 3p": 15, "Mn 3d": 5, "Br 4p": 2, "Sb 5s": 1, "the rest": 17}, "shares_of_the_highest_filled_state_percent": {"S 3p": 61, "Mn 3d": 28, "Sb 5s": 4, "Br 4p": 3, "Sb 5p": 1, "the rest": 2}, "shares_of_the_lowest_empty_state_percent": {"Sb 5p": 64, "S 3p": 10, "Mn 3d": 4, "Sb 5s": 1, "Br 4p": 1, "the rest": 20}}, "ground_state": {"method": "r²SCAN+rVV10", "program": "our DFT code", "energy_above_hull_meV_per_atom": 0, "magnetic_order": "antiferromagnetic"}, "notes_on_the_results": {"notes": ["Part of Sb 5p lies far down, among the s bands, which pull its lower mark down to −12.7 eV, and can pull its centre too, which comes out at −4.82 eV, so neither is given as a value.", "Energies are from the valence-band top, and states are counted down to −12 eV, or −17 for Sb 5s, Sb 5p, S 3p and Br 4p. A shell may have gaps between its marks, so its centre is a mean and needn't be a level. Weight in a distant band can pull a mark far out, and the centre too."]}, "run_times": {"this_property": ["Our DFT code, r²SCAN+rVV10 single point with density of states (20 atoms, 48 k-points, 432-point k-mesh for the density of states, spin-polarised): 1.8 min on 16 vCPUs (AMD EPYC)."]}}